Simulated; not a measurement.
{"material": "Pm-3m ScRh₃(100) on Fm-3m ErSb(100)", "family": "joints between two conductors", "design": {"substrate": "ErSb", "film": "ScRh3", "fit": 1}, "method": "One abrupt interface between two stoichiometric slabs in vacuum, at 0 K, with the film strained to the substrate. Indices are on the axes of each space group's standard setting. Each crystal was relaxed beforehand in r²SCAN+rVV10 in VASP. The learned potential PET-MAD ranked its faces and endings, and with D3 chose the arrangement, and but for magnetic metals and some other magnets set the film's thinning and inner displacements and each slab's far face, which DFT holds as they are. r²SCAN+rVV10 in our DFT code (PAW, 480 eV, dipole correction) relaxed up to 6 Å on each side of the interface, and the same atoms of each slab alone, for up to three pairs of endings. The values are those of the pair with the highest work of separation less the cost of its two cuts, which is the potential's less what the bare slabs gain in DFT.", "check_against_measurements": {"summary": "The works were compared with published values for 30 pairs. The 6 pairs of solid elements, whose values rest on estimated surface energies, were 0.27 J/m² off (root mean square), but the 24 of a metal on a carbide, nitride or boride, mostly measured as liquid drops and then raised by 28% (the median by which the solid metals' calculated surface energies exceed their liquids' measured surface tensions), were 1.3 J/m² too high on average, and their differences hardly beat predicting none (1.15 against 1.26 J/m²). The work functions of 41 faces, nearly all of elements, were 0.31 eV off, and 0.11 eV too low on average. Works between other compounds, and the distance, are unchecked. About a fifth of the library was added after this comparison: most of its magnets, ordered alloys and semimetals, every crystal of over 24 atoms, and those with Pr, Nd or a noble gas.", "properties": {"work of separation": {"bar": "missed, with an error in a change of 1.18 J/m², against a bar of 0.45 and 1.44 for predicting no change", "least_change_taken_as_resolved": "1.45 J/m²"}, "contact potential": {"bar": "missed, with an error in a change of 0.41 eV, against a bar of 0.30 and 0.82 for predicting no change", "least_change_taken_as_resolved": "0.45 eV"}}}, "known_limit": "Where our DFT code holds a lanthanide's 4f shell in the core, it uses pslibrary's PAW files with an added f projector. That projector was set by agreement with VASP, so a repeat in VASP isn't wholly independent.", "warnings": ["The 4f electrons of Er are held in the core, as for a trivalent atom, by pslibrary's PAW files with an added f projector that was set by agreement with VASP.", "Nothing tests how far the two crystals would react in time, or whether this interface could be grown. Other faces, endings or oxygen contents can give very different values."], "caution": "Some of these results are doubtful; see the notes after them.", "substrate": {"formula": "ErSb", "space_group": "Fm-3m", "lattice_lengths_A": [6.12, 6.12, 6.12], "face": "(100)", "cells_in_the_ending": 1, "outer_planes_before_relaxing": "ErSb, ErSb at 3.1 Å", "on_the_relaxed_bare_face": "each element's outermost atom lies at a depth of 0.0 Å for Sb and 0.3 Å for Er", "bare_work_function_eV": 4.13}, "film": {"formula": "ScRh3", "space_group": "Pm-3m", "lattice_lengths_A": [3.891, 3.891, 3.891], "face": "(100)", "cells_in_the_ending": 1, "outer_planes_before_relaxing": "Rh₂, ScRh at 1.9 Å", "on_the_relaxed_bare_face": "each element's outermost atom lies at a depth of 0.0 Å for Rh and 1.9 Å for Sc", "note": "The lattice lengths are the unstrained crystal's, and the bare levels the strained film's.", "bare_work_function_eV": 4.95}, "fit": "5 cells of ScRh₃(100) on 4 of ErSb(100), with [02-1] along [011], in 74.9 Å² and 92 atoms; the film is strained by −0.5% and −0.5% in the plane and +0.7% along its normal", "values": {"work_of_separation_J_per_m2": 3.02, "shortest_distance_across_A": 2.57, "contact_potential_eV": 0.83}, "standard_errors": {}, "definitions": {"work_of_separation_J_per_m2": "The energy to part the interface into two relaxed slabs, with the film still strained.", "shortest_distance_across_A": "The shortest distance between an atom of the substrate and one of the film.", "contact_potential_eV": "The film's work function less the substrate's, on the bare faces that join."}, "search": ["the learned potential PET-MAD, with D3's dispersion, relaxed 32 placings of 2 pairs of endings, and has a work of separation of 3.03 J/m² for this one", "ErSb ends, before relaxing and in one cell of its face, in ErSb, ErSb at 3.1 Å", "ScRh₃ ends, before relaxing and in one cell of its face, in Rh₂, ScRh at 1.9 Å", "the potential has no spin, and was given Y in place of Er"], "other_endings": ["in the same DFT with ScRh₃ ending in ScRh, Rh₂ at 1.9 Å, which ranks 0.71 J/m² behind: contact potential +0.34 eV and work of separation 2.32 J/m², with a bare work function of 4.47 eV for ScRh₃ and Rh–Sb nearest across (its joined cell's furthest atom, of Er, moved 0.36 Å)"], "bonding": "shortest distance across 2.57 Å (Rh–Sb, the film's atom first); contacts within 1.17 times their covalent radii and 0.7 Å of both atoms' shortest: Rh–Sb 18.7 per nm² at 2.57–3.12 Å, Rh–Er 17.4 per nm² at 2.61–3.27 Å", "structure": {"cell_A": [[8.654, 0.0, 0.0], [0.0, 8.654, 0.0], [0.0, 0.0, 34.56]], "symbols": "Er Sb Er Sb Er Sb Er Sb Er Sb Er Sb Er Sb Er Sb Er Sb Er Sb Er Sb Er Sb Er Sb Er Sb Er Sb Er Sb Sc Rh Rh Rh Sc Rh Rh Rh Sc Rh Rh Rh Sc Rh Rh Rh Sc Rh Rh Rh Sc Rh Rh Rh Sc Rh Rh Rh Sc Rh Rh Rh Sc Rh Rh Rh Sc Rh Rh Rh Sc Rh Rh Rh Sc Rh Rh Rh Sc Rh Rh Rh Sc Rh Rh Rh Sc Rh Rh Rh", "substrate_atoms": 32, "positions_from_the_learned_potential_A": [[2.16, 2.17, 6.91], [8.65, 0.01, 6.64], [8.65, 0.01, 9.82], [2.16, 2.17, 9.9], [2.2, 2.16, 12.97], [8.65, 0.05, 12.92], [8.65, 0.41, 15.99], [2.51, 2.24, 16.12], [2.16, 6.5, 6.91], [8.65, 4.34, 6.64], [8.65, 4.33, 9.82], [2.16, 6.5, 9.9], [2.13, 6.5, 12.97], [8.65, 4.3, 12.87], [8.61, 3.99, 15.9], [1.81, 6.44, 16.12], [6.49, 2.17, 6.91], [4.32, 0.01, 6.64], [4.33, 0.01, 9.82], [6.49, 2.17, 9.9], [6.45, 2.17, 12.98], [4.33, 8.62, 12.92], [4.33, 8.26, 16.01], [6.08, 2.11, 16.15], [6.49, 6.5, 6.91], [4.32, 4.34, 6.64], [4.33, 4.33, 9.82], [6.49, 6.5, 9.9], [6.54, 6.5, 12.98], [4.33, 4.37, 12.87], [4.38, 4.68, 15.9], [6.9, 6.56, 16.15], [3.03, 2.62, 27.92], [2.16, 0.02, 27.89], [3.89, 0.89, 25.99], [1.29, 1.75, 26.0], [3.02, 2.62, 24.04], [2.16, 0.02, 24.06], [3.89, 0.9, 22.08], [1.29, 1.75, 22.09], [3.02, 2.67, 20.17], [2.16, 0.02, 20.13], [3.84, 1.01, 18.23], [1.26, 1.72, 18.29], [4.76, 7.81, 27.92], [3.89, 5.21, 27.89], [5.62, 6.08, 25.99], [3.02, 6.95, 26.0], [4.75, 7.81, 24.04], [3.89, 5.21, 24.06], [5.61, 6.09, 22.09], [3.02, 6.95, 22.09], [4.79, 7.86, 20.17], [3.88, 5.21, 20.14], [5.5, 6.08, 18.27], [3.06, 6.98, 18.3], [8.22, 0.89, 27.92], [7.35, 6.95, 27.89], [0.43, 7.81, 25.99], [6.49, 0.02, 26.0], [8.21, 0.89, 24.04], [7.35, 6.95, 24.06], [0.43, 7.8, 22.08], [6.48, 0.02, 22.11], [8.18, 0.85, 20.17], [7.32, 6.98, 20.11], [0.48, 7.69, 18.23], [6.49, 0.02, 18.04], [1.3, 6.08, 27.92], [0.43, 3.48, 27.89], [2.16, 4.35, 25.99], [8.22, 5.21, 26.0], [1.29, 6.08, 24.04], [0.43, 3.48, 24.06], [2.16, 4.35, 22.12], [8.22, 5.22, 22.1], [1.3, 6.03, 20.17], [0.44, 3.48, 20.14], [2.15, 4.34, 17.93], [8.16, 5.2, 18.26], [6.49, 4.35, 27.92], [5.62, 1.75, 27.89], [7.35, 2.62, 25.99], [4.76, 3.48, 26.0], [6.48, 4.35, 24.04], [5.62, 1.75, 24.06], [7.36, 2.61, 22.09], [4.76, 3.48, 22.1], [6.49, 4.35, 20.19], [5.64, 1.72, 20.11], [7.47, 2.62, 18.27], [4.81, 3.49, 18.26]], "relaxed_positions_A": [[2.16, 2.17, 6.91], [8.65, 0.01, 6.64], [8.65, 0.01, 9.82], [2.16, 2.17, 9.9], [2.19, 2.16, 12.93], [8.65, 0.04, 12.91], [8.63, 0.47, 16.0], [2.52, 2.23, 16.04], [2.16, 6.5, 6.91], [8.65, 4.34, 6.64], [8.65, 4.33, 9.82], [2.16, 6.5, 9.9], [2.14, 6.52, 12.93], [8.66, 4.32, 12.89], [8.61, 3.97, 15.93], [1.8, 6.46, 16.04], [6.49, 2.17, 6.91], [4.32, 0.01, 6.64], [4.33, 0.01, 9.82], [6.49, 2.17, 9.9], [6.45, 2.17, 12.95], [4.33, 8.64, 12.91], [4.35, 8.22, 16.0], [6.02, 2.1, 16.14], [6.49, 6.5, 6.91], [4.32, 4.34, 6.64], [4.33, 4.33, 9.82], [6.49, 6.5, 9.9], [6.53, 6.51, 12.95], [4.32, 4.36, 12.89], [4.36, 4.73, 15.92], [6.95, 6.59, 16.14], [3.03, 2.62, 27.85], [2.16, 0.02, 27.83], [3.89, 0.89, 25.93], [1.3, 1.75, 25.93], [3.02, 2.62, 23.97], [2.16, 0.02, 23.99], [3.89, 0.9, 22.02], [1.3, 1.74, 22.03], [3.01, 2.67, 20.09], [2.16, 0.02, 20.07], [3.86, 1.03, 18.11], [1.27, 1.73, 18.23], [4.76, 7.81, 27.85], [3.89, 5.21, 27.83], [5.62, 6.08, 25.93], [3.03, 6.94, 25.93], [4.75, 7.81, 23.97], [3.89, 5.21, 23.99], [5.61, 6.09, 22.04], [3.02, 6.96, 22.03], [4.79, 7.88, 20.09], [3.9, 5.22, 20.11], [5.49, 6.09, 18.2], [3.05, 6.96, 18.23], [8.22, 0.88, 27.85], [7.36, 6.94, 27.83], [0.43, 7.81, 25.93], [6.49, 0.02, 25.93], [8.22, 0.89, 23.97], [7.35, 6.94, 23.99], [0.42, 7.8, 22.02], [6.49, 0.02, 22.04], [8.18, 0.82, 20.09], [7.32, 6.97, 20.06], [0.46, 7.67, 18.11], [6.49, 0.02, 17.95], [1.3, 6.08, 27.85], [0.43, 3.48, 27.83], [2.16, 4.35, 25.93], [8.22, 5.21, 25.93], [1.29, 6.08, 23.97], [0.43, 3.48, 23.99], [2.16, 4.35, 22.06], [8.22, 5.23, 22.05], [1.31, 6.03, 20.09], [0.42, 3.47, 20.11], [2.16, 4.35, 17.74], [8.14, 5.2, 18.19], [6.49, 4.35, 27.85], [5.62, 1.75, 27.83], [7.35, 2.62, 25.93], [4.76, 3.48, 25.93], [6.49, 4.35, 23.97], [5.62, 1.75, 23.99], [7.36, 2.61, 22.04], [4.75, 3.47, 22.04], [6.49, 4.35, 20.13], [5.65, 1.72, 20.06], [7.48, 2.61, 18.2], [4.83, 3.49, 18.19]], "largest_force_eV_per_A": 0.038}, "notes_on_the_results": {"warnings": ["ErSb has few states at its Fermi level, which its faces, strain or doping can therefore move, and it's calculated without spin–orbit coupling."]}, "run_times": ["structure search with the learned potential PET-MAD and D3 (92 atoms): 170 s on 16 vCPUs (AMD EPYC).", "r²SCAN+rVV10 relaxation of a slab in our DFT code, 5 runs (32 to 92 atoms): 78 to 301 s each on 16 vCPUs (Intel Xeon).", "r²SCAN+rVV10 single point of a slab in our DFT code, 4 runs (60 to 92 atoms): 144 to 398 s each on 60 vCPUs (AMD EPYC, Intel Xeon).", "r²SCAN+rVV10 single point of a slab in our DFT code (32 atoms): 120 s on 16 vCPUs (Intel Xeon)."]}